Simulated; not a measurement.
{"formula": "Rb3NpO4", "space_group": "P2/c", "property": "magnetic ground state among collinear orders", "method": {"name": "r²SCAN+U (U = 1 eV on Np)", "program": "dft", "known_error": "Our tests don't give its error for the magnetic order of a compound of Np or Pu, and it can choose the wrong order, or give one to a crystal that really has none."}, "notes": ["The moments are spins alone, and a site's is that within a sphere whose radius is about 0.4 of its atom's shortest bond.", "A label such as O1 counts that element's sites, in the structure's order.", "The values with spin–orbit coupling rest on a further run, with no atom moved and the spins started along c. All the others leave it out. A small change in an actinide's spin doesn't show that the coupling matters little.", "The moments on neptunium are the spins alone, without the orbital moment, which opposes the spin and is usually as large or larger. The real moments on neptunium, and their order, may be quite different, or they may vanish."], "caution": "Some of these results are doubtful; see the notes after them.", "values": {"magnetic_order": "ferromagnetic", "kind_of_order_is_decided_in_this_method": false, "net_moment_μB_per_formula_unit": 2.0, "magnetisation_T": 0.15, "site_moments_μB": {"Np": 1.81, "O1": -0.07, "O2": -0.06}, "with_spin_orbit": {"sizes_of_spin_moments_μB": {"Np": 1.67}, "net_spin_moment_μB_per_formula_unit": 1.88}, "without_it_on_the_same_k_points": {"sizes_of_spin_moments_μB": {"Np": 1.81}, "net_spin_moment_μB_per_formula_unit": 2.0}, "list_of_orders": [{"order": "spins opposed in none of the Np–Np pairs at 3.60 Å, all at 6.78 Å and half at 6.87 Å", "energy_meV_per_magnetic_atom": 0.0}, {"order": "spins opposed in none of the Np–Np pairs at 3.60 Å, all at 6.78 Å and all at 6.87 Å", "energy_meV_per_magnetic_atom": 0.0}, {"order": "parallel spins", "energy_meV_per_magnetic_atom": 0}, {"order": "spins opposed in none of the Np–Np pairs at 3.60 Å, none at 6.78 Å and half at 6.87 Å", "energy_meV_per_magnetic_atom": 0.0}, {"order": "spins opposed in all of the Np–Np pairs at 3.60 Å, none at 6.78 Å and half at 6.87 Å", "energy_meV_per_magnetic_atom": 10.2}]}, "structure": {"cell": {"a": 6.871, "b": 7.746, "c": 6.376, "beta": 108.98}, "sites": [["Rb", "2e", 0, 0.1169, 0.25], ["Rb", "2e", 0, 0.6383, 0.25], ["Rb", "2f", 0.5, 0.3881, 0.25], ["Np", "2f", 0.5, 0.8924, 0.25], ["O", "4g", 0.3016, 0.2939, 0.5741], ["O", "4g", 0.3265, 0.084, 0.0172]], "relaxed_in": "r²SCAN+U (U = 1 eV on Np)", "starting_structure": "a calculated one from the Alexandria database"}, "ground_state": {"method": "r²SCAN+U", "program": "dft", "energy_above_hull_meV_per_atom": 0}, "notes_on_the_results": {"notes": ["By their coarse meshes of k-points, the list's energies can be several meV off.", "The magnetic order is undecided, since the lowest states are too close to rank with confidence. One of them has opposed spins and no net moment, and the values are for another.", "This is the lowest state found from 12 collinear starts. The list's distances and energies, per Np, are from rougher runs with fewer k-points, on the structure relaxed from parallel spins. With the full k-points, and relaxed only where that promised a gain, the best other state lies within 0.1 meV per Np of it. In the rougher runs, an opposed order at +2.5 meV per Np has a gap in r²SCAN+U that is 0.09 eV wider than parallel spins'. The list leaves out further states, from +2.5 up.", "The electrons with a U may settle in several states, and this is the lowest that a search found in this cell."]}}